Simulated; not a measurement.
{"formula": "SrZrSe3", "space_group": "Pnma", "property": "lattice thermal conductivity", "of": {"temperature_K": 300}, "method": {"name": "the phonons' Boltzmann equation with three-phonon, four-phonon and isotope scattering, and wave-like tunnelling between branches, on forces from r²SCAN+rVV10", "program": "The DFT code, phono3py 4.13 and FourPhonon 1.3, with our own scripts for the force constants", "known_error": "In our test of r²SCAN near 300 K on 44 crystals that are bonded in three dimensions, it lay typically 13% above single crystals' measured values and 50% above polycrystals', and one in ten was off by a factor of 2."}, "notes": ["The crystal is taken as perfectly ordered, and any mixing of its elements on one kind of site, as in a solid solution, would usually lower the conductivity, and greatly if their masses differ widely.", "The conductivity is a mean over directions, for the perfect lattice as it is at 0 K, whether or not that survives to this temperature.", "The force constants were fitted to the forces in 70 randomly displaced supercells, with Born charges found by perturbation theory with r²SCAN.", "The strongest bonds set the cubic forces' share, which says little of a loosely held atom.", "The carriers' medians are weighted by the heat that each mode carries, and that of the free path needn't be the product of the other two. These medians follow whichever modes still carry the heat, so more scattering can raise them.", "The carriers' speed along a direction is only its part that way, and the figures that name no direction are of the mean.", "Branches are counted from the lowest at each wavevector.", "The phonons' mesh has 315 wavevectors, and a listed mode's share of the heat is that of all its equivalent wavevectors together. The modes nearest Γ also stand for the longer waves that the mesh misses, so their shares, and those of the lowest frequencies, depend on the mesh.", "Tunnelling between branches is in the conductivity, and is left out of the shares of the heat and of the medians.", "An element's sites are numbered in the order in which the structure lists them.", "Wavevectors q are in the reciprocal axes of the conventional cell."], "caution": "The crystal's structure or ground state is in some doubt; see the notes after the results.", "structure": {"cell": {"a": 8.955, "b": 3.968, "c": 14.495}, "sites": [["Sr", "4c", 0.0619, 0.25, 0.1782], ["Zr", "4c", 0.3293, 0.25, 0.9429], ["Se", "4c", 0.2082, 0.25, 0.7813], ["Se", "4c", 0.3398, 0.25, 0.5139], ["Se", "4c", 0.4815, 0.25, 0.108]], "relaxed_in": "r²SCAN+rVV10", "starting_structure": "a calculated one from the Materials Project"}, "values": {"conductivity_W_per_m_K": 1.7, "conductivity_by_axis_W_per_m_K": {"a": 1.2, "b": 3.0, "c": 1.0}, "isotopically_pure_conductivity_W_per_m_K": 1.8, "conductivity_in_100_nm_grains_W_per_m_K": 1.4, "conductivity_by_axis_within_one_100_nm_grain_W_per_m_K": {"a": 0.95, "b": 2.5, "c": 0.85}, "frequency_below_which_heat_is_carried_in_100_nm_grains_cm-1": {"50%": 60, "90%": 160}, "percent_of_heat_by_the_lowest_three_branches_in_100_nm_grains": 35, "lattice_thermal_diffusivity_mm2_per_s": 1.1, "isochoric_heat_capacity_MJ_per_m3_K": 1.55, "heat_carriers": {"median_free_path_nm": 9.7, "median_speed_km_per_s": 1.9, "median_lifetime_ps": 5.2, "percent_of_heat_capacity_that_carries_half_the_heat": 1.8}, "heat_carriers_along_the_best_direction": {"median_speed_km_per_s": 1.6, "median_lifetime_ps": 4.5, "percent_of_heat_capacity_that_carries_half_the_heat": 2.1}, "heat_carriers_along_the_worst_direction": {"median_speed_km_per_s": 1.5, "median_lifetime_ps": 7.1, "percent_of_heat_capacity_that_carries_half_the_heat": 0.37}, "frequency_below_which_heat_is_carried_cm-1": {"50%": 50, "90%": 147}, "percent_of_heat_by_frequency_cm-1": {"0 to 20": 14, "20 to 40": 26, "40 to 60": 18, "60 to 80": 13, "80 to 100": 9, "100 to 120": 5, "120 to 140": 3, "140 to 160": 3, "160 to 180": 4, "over 180": 4}, "percent_of_heat_by_branch": {"1": 16, "2": 13, "3": 14, "4": 5, "5": 9, "6": 4, "7 to 60": 39}, "modes_that_carry_the_most_heat": [{"branch": 3, "at": "q = (0, 1/15, 0)", "equivalent_wavevectors": 2, "frequency_cm-1": 25, "speed_km_per_s": 4.5, "lifetime_ps": 45, "percent_of_heat": 4.8}, {"branch": 3, "at": "q = (1/7, 0, 0)", "equivalent_wavevectors": 2, "frequency_cm-1": 18, "speed_km_per_s": 3.4, "lifetime_ps": 54, "percent_of_heat": 3.1}, {"branch": 1, "at": "q = (1/7, 1/15, 0)", "equivalent_wavevectors": 4, "frequency_cm-1": 17, "speed_km_per_s": 2.1, "lifetime_ps": 61, "percent_of_heat": 2.7}, {"branch": 3, "at": "q = (1/7, 1/15, 0)", "equivalent_wavevectors": 4, "frequency_cm-1": 34, "speed_km_per_s": 4.2, "lifetime_ps": 14, "percent_of_heat": 2.5}, {"branch": 5, "at": "q = (1/7, 1/15, 1/3)", "equivalent_wavevectors": 8, "frequency_cm-1": 44, "speed_km_per_s": 3.5, "lifetime_ps": 8.1, "percent_of_heat": 2.0}, {"branch": 5, "at": "q = (0, 1/15, 1/3)", "equivalent_wavevectors": 4, "frequency_cm-1": 39, "speed_km_per_s": 3.4, "lifetime_ps": 12, "percent_of_heat": 1.8}, {"branch": 1, "at": "q = (0, 1/15, 0)", "equivalent_wavevectors": 2, "frequency_cm-1": 13, "speed_km_per_s": 2.4, "lifetime_ps": 57, "percent_of_heat": 1.8}, {"branch": 1, "at": "q = (1/7, 1/15, 1/3)", "equivalent_wavevectors": 8, "frequency_cm-1": 22, "speed_km_per_s": 2.1, "lifetime_ps": 14, "percent_of_heat": 1.3}], "heat_capacity_weighted_anharmonic_linewidth_percent_of_frequency": 2.2, "cubic_forces_at_classical_thermal_displacements_percent_of_harmonic": 19, "four_phonon_percent_of_heat_carrying_phonons_scattering": 9, "tunnelling_percent_of_conductivity": 13}, "ground_state": {"method": "r²SCAN+rVV10", "program": "dft", "energy_above_hull_meV_per_atom": 0, "magnetic_order": "none"}, "notes_on_the_results": {"notes": ["The conductivity would be 9% higher without four-phonon scattering, and 1% lower in the relaxation-time approximation.", "Our own correction for the longest sound waves, which phono3py's mesh samples poorly, gives 10% of the conductivity.", "The grains' walls are taken to scatter every phonon. The conductivity in grains includes 0.22 W/(m K) of tunnelling, which was calculated again with the walls' scattering added to the modes' widths. The values by axis within one grain include tunnelling.", "Tunnelling isn't calculated again for the mean values without four-phonon scattering and with one isotope of each element, but is held at 0.22 W/(m K).", "By the fitted force constants, the lowest optical mode at Γ is 41 cm⁻¹, with 48% of its kinetic energy on Se (31% on Se1 and 11% on Se2) and 44% on Sr; and the lowest mode of the waves that double the cell, at q = (0, 0, 1/2), is 25 cm⁻¹, moving the atoms mostly along a, with 56% of its kinetic energy on Se (20% on Se2 and 19% on Se1), 23% on Sr and 20% on Zr. Under 40 cm⁻¹ the fit can be off by tens of cm⁻¹, and can hide a weak instability. A mode can be low because its atoms are heavy, so these shares needn't show which atom is held most loosely.", "A separate calculation of its harmonic spectrum, by frozen waves, found no imaginary mode at its own wavevectors.", "The remaining notes are on the crystal's structure and ground state.", "In r²SCAN+rVV10, a gap as narrow as this crystal's is often half the real one, or less."]}, "run_times": {"this_property": ["Drawing of randomly displaced supercells: 2 s on 4 vCPUs (AMD EPYC).", "r²SCAN+rVV10 single point, 74 runs: from 31 s (60 atoms, 12 k-points) to 4.0 min (100 atoms, 3×3×3 k-mesh) on 16 vCPUs (AMD EPYC), summing to 98 min.", "r²SCAN DFPT permittivity and Born charges with their ground state (20 atoms, 84 k-points, further k-points of its own for the field's response): 17 min on 4 vCPUs (Intel Xeon Platinum 8488C).", "phono3py and FourPhonon, phonon Boltzmann transport with three-phonon scattering and randomly sampled four-phonon processes, after a fit of force constants to given forces (20 atoms, 315 three-phonon q-points): 6.8 min on 16 vCPUs (Intel Xeon).", "Together these used 29 vCPU-hours."]}}